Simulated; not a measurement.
{"formula": "La8PdGe5", "space_group": "I-4", "property": "orbital make-up of the electronic states", "method": {"name": "r²SCAN, with Löwdin's projections of the states", "program": "our DFT code", "known_error": "In our tests on 61 crystals, our DFT code and VASP agreed within 0.05 eV on a centre and 1 point on a share nine times in ten, but another choice of orbitals often changes a share by 10 to 60% of itself, and typically moves a centre by 0.1 eV, or by 0.3 for an early metal's d and 0.7 for a metal's p."}, "notes": ["Our DFT code projects the states on free atoms' orbitals, made orthogonal by Löwdin's method, and our own script averages over energy, so counts and shares are approximate.", "A shell's centre is the mean energy of the middle 80% of its filled states, over all its element's atoms, and its marks are the means around their 10% and 90% points. Its count includes its share of the bonds, so a formally empty shell has one too.", "Energies are from the Fermi level, and states are counted down to −12 eV, or −17 for La 5d, Ge 4s and Ge 4p. A shell may have gaps between its marks, so its centre is a mean and needn't be a level. Weight in a distant band can pull a mark far out, and the centre too.", "Densities of states are of both spins, and are converged to about 5%, except beside narrow peaks and in dips. Those at the Fermi level are averaged over about 0.1 eV, so beside a steep edge they take in its tail.", "The rest of the states lies in shells that aren't named, such as most elements' outer s, or in no orbital, as between the atoms. Most metals' empty p shells aren't projected on, so their neighbours' counts and shares take in part of that weight.", "The d shell of La is wide enough to take in part of the neighbours' states, so its weight in the filled states and at the Fermi level can be too high.", "The f shell of La is empty in the free atom, so its count is mixed in from other states, and its weight in the filled states and at the Fermi level depends much on the projection."], "structure": {"cell": {"a": 9.271, "c": 9.539}, "sites": [["La", "8g", 0.0652, 0.3095, 0.9419], ["La", "8g", 0.07, 0.185, 0.3165], ["Pd", "2a", 0, 0, 0], ["Ge", "2c", 0, 0.5, 0.25], ["Ge", "8g", 0.1224, 0.2513, 0.6262]], "relaxed_in": "r²SCAN", "starting_structure": "a calculated one from the Alexandria database"}, "values": {"filled_shells": {"La 5d": {"electrons_per_atom": 2.0, "centre_eV": -1.81, "lower_mark_eV": -5.9, "upper_mark_eV": -0.4}, "La 4f": {"electrons_per_atom": 0.2, "centre_eV": -1.29, "lower_mark_eV": -4.0, "upper_mark_eV": -0.4}, "Pd 4d": {"electrons_per_atom": 9.2, "centre_eV": -3.38, "lower_mark_eV": -3.6, "upper_mark_eV": -2.9}, "Ge 4s": {"electrons_per_atom": 1.4, "centre_eV": -7.67, "lower_mark_eV": -8.0, "upper_mark_eV": -7.1}, "Ge 4p": {"electrons_per_atom": 3.0, "centre_eV": -1.47, "lower_mark_eV": -2.5, "upper_mark_eV": -0.7}}, "states_at_the_fermi_level_per_eV_per_atom": 0.34, "mean_states_per_eV_per_atom_in_ranges_from_the_fermi_level": {"−1.5 to 0 eV": 0.86, "−0.3 to 0 eV": 0.46, "0 to 0.3 eV": 0.63, "0 to 1.5 eV": 0.93}, "shares_at_the_fermi_level_percent": {"La 5d": 74, "Ge 4p": 9, "La 4f": 5, "Pd 4d": 1, "Ge 4s": 1, "the rest": 10}, "states_at_the_fermi_level_per_eV_per_atom_of_its_element": {"La 5d": 0.45, "La 4f": 0.033, "Pd 4d": 0.038, "Ge 4s": 0.006, "Ge 4p": 0.083}}, "ground_state": {"method": "r²SCAN", "program": "our DFT code", "energy_above_hull_meV_per_atom": 31, "magnetic_order": "none"}, "notes_on_the_results": {"notes": ["Within 1.5 eV of the Fermi level the density of states, per eV and atom and averaged over about 0.1 eV, is highest (1.54) at the upper end of that range. Within 1.5 eV of the Fermi level it is lowest (0.13) at −0.35 eV."]}, "run_times": {"this_property": ["Our DFT code, r²SCAN single point with density of states (14 atoms, 6×6×6 k-mesh, 10×10×10 k-mesh for the density of states): 1.9 min on 16 vCPUs (AMD EPYC)."]}}